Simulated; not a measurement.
{"material": "amorphous Y₀.₇Ta₀.₃O₁.₈ on GaN", "family": "amorphous insulators on GaN and silicon carbide", "design": {"channel": "GaN", "host": "Y", "guest": "Ta", "share": 0.3, "nitrogen": 0}, "what": "one periodic stack of amorphous Y₀.₇Ta₀.₃O₁.₈ and GaN(0001), with two interfaces", "formula": "Ga120Ta11Y25H18N120O74", "method": "Quenched from the melt with the learned potential PET-MAD, and partly relaxed in r²SCAN with the channel's inner planes held. The barriers use this stack's line-up, HSE06 edges for the channel, and dielectric-dependent PBE0 edges for the vibrating glass. The channel is two mirrored halves, whose backs are capped with hydrogen and face each other across a gap.", "check_against_measurements": {"summary": "Barriers for holes were compared with 18 photoemission values from three groups, mostly of simple oxides on GaN. A change of insulator within one group's values was 0.63 eV off, against 1.03 eV for predicting no change, but among the metal oxides alone it was hardly better than predicting no change. Barriers for electrons failed the same check (1.6 eV off, no better than no change), and oxynitrides, the interface's own dipole and the other properties are unchecked.", "properties": {"barrier for holes": {"bar": "missed, with an error in a change of 0.63 eV, where 0.5 was allowed and predicting no change gives 1.03", "least_change_taken_as_resolved": "0.65 eV"}}, "failed": {"barrier for electrons": "an error in a change of 1.63 eV, against a bar of 0.50 and 1.60 for predicting no change"}}, "known_limit": "Against 12 measured cases on GaN and SiC, ten of this method's conduction edges were within about 0.8 eV, as often high as low. MgO's was about 3 eV too low, and that of an oxide of Al and Ti 1.5 eV too high. So a change in the barrier for electrons between insulators was no better than predicting none.", "caveats": ["By our own rule, a cell is partly crystallised if its cations' strongest Bragg peak is over half a perfect crystal's. Glassy ones have 0.15 to 0.4 of it, and some lie between.", "The hybrid's gaps of these glasses can miss those of real films by about 2 eV either way. Silica's is 9.9 eV against a measured 8.9 (Afanas'ev and Stesmans, 2000), and MgO's barriers on GaN are 2.3 eV for holes and 0.1 for electrons, against a measured 1.2 and 2.8 (Supardan and colleagues, 2019)."], "quench_ps": 13.8, "partly_crystallised": false, "strongest_bragg_peak_of_the_cations": 0.264, "barriers_ev": {"electrons": 1.629, "holes": 1.092}, "r2scan_gap_at_one_k_point_ev": 2.307, "largest_force_left_ev_angstrom": 0.033, "structure_from_learned_potential": {"lattice_angstrom": [[9.567, 5.524, 0.0], [-9.567, 5.524, 0.0], [0.0, 0.0, 45.287]], "sites_fractional": [["Ga", 0.0011, 0.5, 0.6183], ["Ga", 0.1672, 0.8355, 0.6191], ["Ga", 0.9973, 0.0001, 0.6188], ["Ga", 0.164, 0.3343, 0.621], ["Ga", 0.3345, 0.6692, 0.6184], ["Ga", 0.3266, 0.1651, 0.62], ["Ga", 0.4989, 0.4998, 0.6119], ["Ga", 0.6667, 0.8349, 0.6207], ["Ga", 0.4976, 0.9981, 0.6222], ["Ga", 0.6625, 0.3289, 0.6223], ["Ga", 0.8345, 0.6674, 0.6183], ["Ga", 0.8314, 0.1673, 0.6191], ["N", 0.1665, 0.6677, 0.6047], ["N", 0.334, 0.0017, 0.606], ["N", 0.1637, 0.1678, 0.605], ["N", 0.332, 0.5007, 0.6051], ["N", 0.5015, 0.8354, 0.6057], ["N", 0.4984, 0.3315, 0.6059], ["N", 0.6665, 0.6681, 0.605], ["N", 0.8302, 0.0001, 0.6053], ["N", 0.6626, 0.1653, 0.6064], ["N", 0.8296, 0.4959, 0.6062], ["N", 0.0006, 0.834, 0.605], ["N", 0.9981, 0.3331, 0.6052], ["Ga", 0.1664, 0.6671, 0.5619], ["Ga", 0.334, 0.0001, 0.5628], ["Ga", 0.1663, 0.1669, 0.5624], ["Ga", 0.3311, 0.4997, 0.5614], ["Ga", 0.5008, 0.8346, 0.5627], ["Ga", 0.5001, 0.331, 0.5618], ["Ga", 0.6682, 0.6689, 0.5614], ["Ga", 0.833, 0.0003, 0.5623], ["Ga", 0.6657, 0.1661, 0.563], ["Ga", 0.8324, 0.4986, 0.5627], ["Ga", 0.0009, 0.834, 0.562], ["Ga", 0.9997, 0.3329, 0.5623], ["N", 0.0, 0.5, 0.5481], ["N", 0.1667, 0.8333, 0.5481], ["N", 0.0, 0.0, 0.5481], ["N", 0.1667, 0.3333, 0.5481], ["N", 0.3333, 0.6667, 0.5481], ["N", 0.3333, 0.1667, 0.5481], ["N", 0.5, 0.5, 0.5481], ["N", 0.6667, 0.8333, 0.5481], ["N", 0.5, 0.0, 0.5481], ["N", 0.6667, 0.3333, 0.5481], ["N", 0.8333, 0.6667, 0.5481], ["N", 0.8333, 0.1667, 0.5481], ["Ga", 0.0, 0.5, 0.5049], ["Ga", 0.1667, 0.8333, 0.5049], ["Ga", 0.0, 0.0, 0.5049], ["Ga", 0.1667, 0.3333, 0.5049], ["Ga", 0.3333, 0.6667, 0.5049], ["Ga", 0.3333, 0.1667, 0.5049], ["Ga", 0.5, 0.5, 0.5049], ["Ga", 0.6667, 0.8333, 0.5049], ["Ga", 0.5, 0.0, 0.5049], ["Ga", 0.6667, 0.3333, 0.5049], ["Ga", 0.8333, 0.6667, 0.5049], ["Ga", 0.8333, 0.1667, 0.5049], ["N", 0.1667, 0.6667, 0.4907], ["N", 0.3333, 1.0, 0.4907], ["N", 0.1667, 0.1667, 0.4907], ["N", 0.3333, 0.5, 0.4907], ["N", 0.5, 0.8333, 0.4907], ["N", 0.5, 0.3333, 0.4907], ["N", 0.6667, 0.6667, 0.4907], ["N", 0.8333, 1.0, 0.4907], ["N", 0.6667, 0.1667, 0.4907], ["N", 0.8333, 0.5, 0.4907], ["N", 0.0, 0.8333, 0.4907], ["N", 1.0, 0.3333, 0.4907], ["Ga", 0.1667, 0.6667, 0.4475], ["Ga", 0.3333, 1.0, 0.4475], ["Ga", 0.1667, 0.1667, 0.4475], ["Ga", 0.3333, 0.5, 0.4475], ["Ga", 0.5, 0.8333, 0.4475], ["Ga", 0.5, 0.3333, 0.4475], ["Ga", 0.6667, 0.6667, 0.4475], ["Ga", 0.8333, 1.0, 0.4475], ["Ga", 0.6667, 0.1667, 0.4475], ["Ga", 0.8333, 0.5, 0.4475], ["Ga", 0.0, 0.8333, 0.4475], ["Ga", 1.0, 0.3333, 0.4475], ["N", 0.0, 0.5, 0.4334], ["N", 0.1667, 0.8333, 0.4334], ["N", 0.0, 0.0, 0.4334], ["N", 0.1667, 0.3333, 0.4334], ["N", 0.3333, 0.6667, 0.4334], ["N", 0.3333, 0.1667, 0.4334], ["N", 0.5, 0.5, 0.4334], ["N", 0.6667, 0.8333, 0.4334], ["N", 0.5, 0.0, 0.4334], ["N", 0.6667, 0.3333, 0.4334], ["N", 0.8333, 0.6667, 0.4334], ["N", 0.8333, 0.1667, 0.4334], ["Ga", 0.0, 0.5, 0.3902], ["Ga", 0.1667, 0.8333, 0.3902], ["Ga", 0.0, 0.0, 0.3902], ["Ga", 0.1667, 0.3333, 0.3902], ["Ga", 0.3333, 0.6667, 0.3902], ["Ga", 0.3333, 0.1667, 0.3902], ["Ga", 0.5, 0.5, 0.3902], ["Ga", 0.6667, 0.8333, 0.3902], ["Ga", 0.5, 0.0, 0.3902], ["Ga", 0.6667, 0.3333, 0.3902], ["Ga", 0.8333, 0.6667, 0.3902], ["Ga", 0.8333, 0.1667, 0.3902], ["N", 0.1667, 0.6667, 0.376], ["N", 0.3333, 1.0, 0.376], ["N", 0.1667, 0.1667, 0.376], ["N", 0.3333, 0.5, 0.376], ["N", 0.5, 0.8333, 0.376], ["N", 0.5, 0.3333, 0.376], ["N", 0.6667, 0.6667, 0.376], ["N", 0.8333, 1.0, 0.376], ["N", 0.6667, 0.1667, 0.376], ["N", 0.8333, 0.5, 0.376], ["N", 0.0, 0.8333, 0.376], ["N", 1.0, 0.3333, 0.376], ["H", 0.3333, 1.0, 0.3535], ["H", 0.1667, 0.1667, 0.3535], ["H", 0.3333, 0.5, 0.3535], ["H", 0.5, 0.8333, 0.3535], ["H", 0.6667, 0.6667, 0.3535], ["H", 0.6667, 0.1667, 0.3535], ["H", 0.8333, 0.5, 0.3535], ["H", 0.0, 0.8333, 0.3535], ["H", 1.0, 0.3333, 0.3535], ["Ga", 0.0016, 0.5025, 0.9978], ["Ga", 0.1684, 0.8351, 0.9996], ["Ga", 0.0046, 0.0027, 0.9993], ["Ga", 0.1676, 0.3376, 0.0005], ["Ga", 0.3344, 0.6722, 0.0011], ["Ga", 0.3333, 0.169, 0.9981], ["Ga", 0.5005, 0.5118, 0.9993], ["Ga", 0.6679, 0.8394, 0.0018], ["Ga", 0.505, 0.0066, 0.0002], ["Ga", 0.6727, 0.3357, 0.0007], ["Ga", 0.8281, 0.6724, 0.0004], ["Ga", 0.8331, 0.1684, 0.002], ["N", 0.1658, 0.6696, 0.0142], ["N", 0.3349, 0.0038, 0.0132], ["N", 0.1698, 0.1701, 0.0138], ["N", 0.3334, 0.5039, 0.0146], ["N", 0.5014, 0.8397, 0.0149], ["N", 0.5015, 0.3389, 0.0113], ["N", 0.6645, 0.671, 0.0155], ["N", 0.8393, 0.0036, 0.0144], ["N", 0.668, 0.1698, 0.0157], ["N", 0.8345, 0.5062, 0.0135], ["N", 0.0014, 0.8355, 0.0135], ["N", 0.0, 0.3367, 0.0142], ["Ga", 0.166, 0.6667, 0.0571], ["Ga", 0.3335, 0.0005, 0.0568], ["Ga", 0.1673, 0.1671, 0.057], ["Ga", 0.3336, 0.5005, 0.0574], ["Ga", 0.5001, 0.8341, 0.0576], ["Ga", 0.5, 0.3341, 0.0563], ["Ga", 0.6663, 0.6667, 0.0579], ["Ga", 0.8347, 0.0004, 0.0575], ["Ga", 0.6666, 0.1668, 0.0581], ["Ga", 0.8343, 0.5011, 0.0568], ["Ga", 0.0004, 0.8337, 0.057], ["Ga", 0.0004, 0.3346, 0.0572], ["N", 0.0, 0.5, 0.0715], ["N", 0.1667, 0.8333, 0.0715], ["N", 0.0, 0.0, 0.0715], ["N", 0.1667, 0.3333, 0.0715], ["N", 0.3333, 0.6667, 0.0715], ["N", 0.3333, 0.1667, 0.0715], ["N", 0.5, 0.5, 0.0715], ["N", 0.6667, 0.8333, 0.0715], ["N", 0.5, 0.0, 0.0715], ["N", 0.6667, 0.3333, 0.0715], ["N", 0.8333, 0.6667, 0.0715], ["N", 0.8333, 0.1667, 0.0715], ["Ga", 0.0, 0.5, 0.1147], ["Ga", 0.1667, 0.8333, 0.1147], ["Ga", 0.0, 0.0, 0.1147], ["Ga", 0.1667, 0.3333, 0.1147], ["Ga", 0.3333, 0.6667, 0.1147], ["Ga", 0.3333, 0.1667, 0.1147], ["Ga", 0.5, 0.5, 0.1147], ["Ga", 0.6667, 0.8333, 0.1147], ["Ga", 0.5, 0.0, 0.1147], ["Ga", 0.6667, 0.3333, 0.1147], ["Ga", 0.8333, 0.6667, 0.1147], ["Ga", 0.8333, 0.1667, 0.1147], ["N", 0.1667, 0.6667, 0.1288], ["N", 0.3333, 1.0, 0.1288], ["N", 0.1667, 0.1667, 0.1288], ["N", 0.3333, 0.5, 0.1288], ["N", 0.5, 0.8333, 0.1288], ["N", 0.5, 0.3333, 0.1288], ["N", 0.6667, 0.6667, 0.1288], ["N", 0.8333, 1.0, 0.1288], ["N", 0.6667, 0.1667, 0.1288], ["N", 0.8333, 0.5, 0.1288], ["N", 0.0, 0.8333, 0.1288], ["N", 1.0, 0.3333, 0.1288], ["Ga", 0.1667, 0.6667, 0.172], ["Ga", 0.3333, 1.0, 0.172], ["Ga", 0.1667, 0.1667, 0.172], ["Ga", 0.3333, 0.5, 0.172], ["Ga", 0.5, 0.8333, 0.172], ["Ga", 0.5, 0.3333, 0.172], ["Ga", 0.6667, 0.6667, 0.172], ["Ga", 0.8333, 1.0, 0.172], ["Ga", 0.6667, 0.1667, 0.172], ["Ga", 0.8333, 0.5, 0.172], ["Ga", 0.0, 0.8333, 0.172], ["Ga", 1.0, 0.3333, 0.172], ["N", 0.0, 0.5, 0.1862], ["N", 0.1667, 0.8333, 0.1862], ["N", 0.0, 0.0, 0.1862], ["N", 0.1667, 0.3333, 0.1862], ["N", 0.3333, 0.6667, 0.1862], ["N", 0.3333, 0.1667, 0.1862], ["N", 0.5, 0.5, 0.1862], ["N", 0.6667, 0.8333, 0.1862], ["N", 0.5, 0.0, 0.1862], ["N", 0.6667, 0.3333, 0.1862], ["N", 0.8333, 0.6667, 0.1862], ["N", 0.8333, 0.1667, 0.1862], ["Ga", 0.0, 0.5, 0.2294], ["Ga", 0.1667, 0.8333, 0.2294], ["Ga", 0.0, 0.0, 0.2294], ["Ga", 0.1667, 0.3333, 0.2294], ["Ga", 0.3333, 0.6667, 0.2294], ["Ga", 0.3333, 0.1667, 0.2294], ["Ga", 0.5, 0.5, 0.2294], ["Ga", 0.6667, 0.8333, 0.2294], ["Ga", 0.5, 0.0, 0.2294], ["Ga", 0.6667, 0.3333, 0.2294], ["Ga", 0.8333, 0.6667, 0.2294], ["Ga", 0.8333, 0.1667, 0.2294], ["N", 0.1667, 0.6667, 0.2435], ["N", 0.3333, 1.0, 0.2435], ["N", 0.1667, 0.1667, 0.2435], ["N", 0.3333, 0.5, 0.2435], ["N", 0.5, 0.8333, 0.2435], ["N", 0.5, 0.3333, 0.2435], ["N", 0.6667, 0.6667, 0.2435], ["N", 0.8333, 1.0, 0.2435], ["N", 0.6667, 0.1667, 0.2435], ["N", 0.8333, 0.5, 0.2435], ["N", 0.0, 0.8333, 0.2435], ["N", 1.0, 0.3333, 0.2435], ["H", 0.3333, 1.0, 0.2661], ["H", 0.1667, 0.1667, 0.2661], ["H", 0.3333, 0.5, 0.2661], ["H", 0.5, 0.8333, 0.2661], ["H", 0.6667, 0.6667, 0.2661], ["H", 0.6667, 0.1667, 0.2661], ["H", 0.8333, 0.5, 0.2661], ["H", 0.0, 0.8333, 0.2661], ["H", 1.0, 0.3333, 0.2661], ["Y", 0.2392, 0.1196, 0.8136], ["Y", 0.6172, 0.8815, 0.8736], ["O", 0.5546, 0.6843, 0.7791], ["O", 0.2862, 0.4404, 0.8513], ["O", 0.6776, 0.3162, 0.9597], ["O", 0.9545, 0.3557, 0.8408], ["O", 0.939, 0.1465, 0.7164], ["O", 0.6345, 0.0489, 0.7163], ["O", 0.0393, 0.8456, 0.9078], ["O", 0.3718, 0.2245, 0.8559], ["O", 0.1021, 0.1703, 0.8447], ["Y", 0.5016, 0.12, 0.8696], ["O", 0.8487, 0.2362, 0.9092], ["Y", 0.4482, 0.5274, 0.815], ["O", 0.9148, 0.2134, 0.7924], ["O", 0.8454, 0.8251, 0.785], ["Y", 0.5281, 0.3674, 0.9358], ["O", 0.3047, 0.3344, 0.794], ["O", 0.7666, 0.6103, 0.7211], ["O", 0.5057, 0.7523, 0.8326], ["O", 0.5045, 0.5365, 0.9578], ["O", 0.9192, 0.5559, 0.8912], ["Y", 0.1478, 0.7826, 0.8727], ["O", 0.1781, 0.8256, 0.6605], ["O", 0.4694, 0.5229, 0.7267], ["O", 0.7862, 0.8722, 0.9039], ["O", 0.165, 0.3408, 0.6604], ["Ta", 0.6988, 0.8164, 0.8086], ["O", 0.2789, 0.1836, 0.7202], ["O", 0.7919, 0.9214, 0.8433], ["Ta", 0.6327, 0.6425, 0.7441], ["O", 0.6939, 0.9581, 0.7868], ["O", 0.0173, 0.5222, 0.6597], ["O", 0.9131, 0.7241, 0.8526], ["O", 0.8155, 0.1552, 0.9613], ["O", 0.9859, 0.9938, 0.659], ["O", 0.6936, 0.8205, 0.724], ["O", 0.207, 0.653, 0.9029], ["Y", 0.999, 0.1798, 0.9342], ["Y", 0.4184, 0.3246, 0.7532], ["Ta", 0.1803, 0.0033, 0.9322], ["O", 0.0426, 0.6453, 0.7113], ["O", 0.1306, 0.1101, 0.9028], ["Y", 0.5147, 0.8312, 0.6901], ["O", 0.8316, 0.6676, 0.6585], ["Ta", 0.2518, 0.2864, 0.8753], ["O", 0.1228, 0.8462, 0.7695], ["O", 0.4954, 0.992, 0.6631], ["O", 0.5097, 0.7158, 0.911], ["O", 0.1007, 0.0826, 0.7731], ["Y", 0.8917, 0.0357, 0.7611], ["Y", 0.5111, 0.0593, 0.7595], ["O", 0.1655, 0.3403, 0.9601], ["Y", 0.8426, 0.8262, 0.6881], ["Y", 0.9813, 0.7361, 0.8067], ["O", 0.0376, 0.0179, 0.958], ["Ta", 0.3348, 0.7564, 0.8193], ["O", 0.9642, 0.565, 0.7771], ["O", 0.6619, 0.0778, 0.8442], ["O", 0.623, 0.493, 0.7713], ["O", 0.6972, 0.3319, 0.842], ["Y", 0.4561, 0.1431, 0.6897], ["O", 0.3161, 0.1657, 0.6602], ["O", 0.2689, 0.575, 0.8005], ["Ta", 0.6735, 0.7269, 0.9315], ["O", 0.0232, 0.9489, 0.7198], ["Y", 0.0069, 0.428, 0.886], ["O", 0.6818, 0.5713, 0.9107], ["Y", 0.115, 0.3457, 0.8129], ["O", 0.3803, 0.8828, 0.8542], ["O", 0.1346, 0.9327, 0.8385], ["O", 0.304, 0.7128, 0.7131], ["O", 0.1718, 0.8499, 0.9573], ["O", 0.8474, 0.3541, 0.7161], ["Ta", 0.1735, 0.6771, 0.6802], ["O", 0.3586, 0.1181, 0.7752], ["O", 0.8258, 0.1772, 0.6603], ["O", 0.5246, 0.0259, 0.9592], ["O", 0.3229, 0.9682, 0.7262], ["O", 0.6071, 0.2614, 0.9062], ["Y", 0.3811, 0.844, 0.9298], ["O", 0.8071, 0.6894, 0.9599], ["Y", 0.8278, 0.5068, 0.6851], ["Y", 0.9507, 0.6455, 0.9348], ["O", 0.3694, 0.8547, 0.7845], ["O", 0.651, 0.3231, 0.6634], ["O", 0.659, 0.6288, 0.8306], ["O", 0.6722, 0.8408, 0.9616], ["O", 0.6826, 0.2344, 0.7856], ["Y", 0.7356, 0.5312, 0.8658], ["O", 0.1444, 0.6883, 0.8294], ["O", 0.3327, 0.679, 0.659], ["O", 0.136, 0.3447, 0.9012], ["O", 0.999, 0.5119, 0.9581], ["O", 0.3315, 0.161, 0.9556], ["Y", 0.1686, 0.6912, 0.7525], ["O", 0.3877, 0.3841, 0.905], ["O", 0.5792, 0.0119, 0.9051], ["O", 0.5632, 0.2584, 0.732], ["Ta", 0.6829, 0.1716, 0.9336], ["Y", 0.7668, 0.4234, 0.7565], ["Y", 0.305, 0.5175, 0.93], ["O", 0.6672, 0.8246, 0.6613], ["Ta", 0.1808, 0.0047, 0.7441], ["O", 0.3123, 0.9896, 0.9053], ["Y", 0.9703, 0.9385, 0.8683], ["Ta", 0.7762, 0.2333, 0.8214], ["O", 0.3362, 0.683, 0.9612], ["Y", 0.1383, 0.1698, 0.6843], ["Ta", 0.8078, 0.1838, 0.7002]]}, "structure_after_r2scan": {"lattice_angstrom": [[9.567, 5.524, 0.0], [-9.567, 5.524, 0.0], [0.0, 0.0, 45.287]], "sites_fractional": [["Ga", 0.0015, 0.4975, 0.6183], ["Ga", 0.1672, 0.8322, 0.6201], ["Ga", 0.9969, 0.9966, 0.6192], ["Ga", 0.1636, 0.3304, 0.6216], ["Ga", 0.334, 0.6662, 0.6185], ["Ga", 0.3268, 0.1622, 0.6202], ["Ga", 0.4989, 0.4977, 0.6125], ["Ga", 0.667, 0.8316, 0.6212], ["Ga", 0.4983, 0.995, 0.6223], ["Ga", 0.6621, 0.3257, 0.6222], ["Ga", 0.8345, 0.6633, 0.6189], ["Ga", 0.8315, 0.1643, 0.6193], ["N", 0.1668, 0.6657, 0.6048], ["N", 0.3337, 0.998, 0.6062], ["N", 0.1635, 0.1645, 0.6052], ["N", 0.3314, 0.4976, 0.6053], ["N", 0.5018, 0.8322, 0.6058], ["N", 0.4982, 0.3294, 0.606], ["N", 0.6673, 0.6654, 0.6052], ["N", 0.8301, 0.9973, 0.6055], ["N", 0.6629, 0.1623, 0.6063], ["N", 0.83, 0.4929, 0.6061], ["N", 0.0007, 0.8306, 0.6054], ["N", 0.9985, 0.3304, 0.6054], ["Ga", 0.1665, 0.6671, 0.5621], ["Ga", 0.3338, 0.9994, 0.563], ["Ga", 0.1662, 0.1665, 0.5626], ["Ga", 0.331, 0.4994, 0.5617], ["Ga", 0.5009, 0.8344, 0.5628], ["Ga", 0.5, 0.3308, 0.562], ["Ga", 0.6684, 0.6687, 0.5617], ["Ga", 0.833, 0.9999, 0.5625], ["Ga", 0.6657, 0.1657, 0.5631], ["Ga", 0.8325, 0.4983, 0.5628], ["Ga", 0.001, 0.8336, 0.5624], ["Ga", 0.9998, 0.3326, 0.5625], ["N", 0.0, 0.5, 0.5481], ["N", 0.1667, 0.8333, 0.5481], ["N", 0.0, 0.0, 0.5481], ["N", 0.1667, 0.3333, 0.5481], ["N", 0.3333, 0.6667, 0.5481], ["N", 0.3333, 0.1667, 0.5481], ["N", 0.5, 0.5, 0.5481], ["N", 0.6667, 0.8333, 0.5481], ["N", 0.5, 0.0, 0.5481], ["N", 0.6667, 0.3333, 0.5481], ["N", 0.8333, 0.6667, 0.5481], ["N", 0.8333, 0.1667, 0.5481], ["Ga", 0.0, 0.5, 0.5049], ["Ga", 0.1667, 0.8333, 0.5049], ["Ga", 0.0, 0.0, 0.5049], ["Ga", 0.1667, 0.3333, 0.5049], ["Ga", 0.3333, 0.6667, 0.5049], ["Ga", 0.3333, 0.1667, 0.5049], ["Ga", 0.5, 0.5, 0.5049], ["Ga", 0.6667, 0.8333, 0.5049], ["Ga", 0.5, 0.0, 0.5049], ["Ga", 0.6667, 0.3333, 0.5049], ["Ga", 0.8333, 0.6667, 0.5049], ["Ga", 0.8333, 0.1667, 0.5049], ["N", 0.1667, 0.6667, 0.4907], ["N", 0.3333, 1.0, 0.4907], ["N", 0.1667, 0.1667, 0.4907], ["N", 0.3333, 0.5, 0.4907], ["N", 0.5, 0.8333, 0.4907], ["N", 0.5, 0.3333, 0.4907], ["N", 0.6667, 0.6667, 0.4907], ["N", 0.8333, 1.0, 0.4907], ["N", 0.6667, 0.1667, 0.4907], ["N", 0.8333, 0.5, 0.4907], ["N", 0.0, 0.8333, 0.4907], ["N", 1.0, 0.3333, 0.4907], ["Ga", 0.1667, 0.6667, 0.4475], ["Ga", 0.3333, 1.0, 0.4475], ["Ga", 0.1667, 0.1667, 0.4475], ["Ga", 0.3333, 0.5, 0.4475], ["Ga", 0.5, 0.8333, 0.4475], ["Ga", 0.5, 0.3333, 0.4475], ["Ga", 0.6667, 0.6667, 0.4475], ["Ga", 0.8333, 1.0, 0.4475], ["Ga", 0.6667, 0.1667, 0.4475], ["Ga", 0.8333, 0.5, 0.4475], ["Ga", 0.0, 0.8333, 0.4475], ["Ga", 1.0, 0.3333, 0.4475], ["N", 0.0, 0.5, 0.4334], ["N", 0.1667, 0.8333, 0.4334], ["N", 0.0, 0.0, 0.4334], ["N", 0.1667, 0.3333, 0.4334], ["N", 0.3333, 0.6667, 0.4334], ["N", 0.3333, 0.1667, 0.4334], ["N", 0.5, 0.5, 0.4334], ["N", 0.6667, 0.8333, 0.4334], ["N", 0.5, 0.0, 0.4334], ["N", 0.6667, 0.3333, 0.4334], ["N", 0.8333, 0.6667, 0.4334], ["N", 0.8333, 0.1667, 0.4334], ["Ga", 0.0, 0.5, 0.3902], ["Ga", 0.1667, 0.8333, 0.3902], ["Ga", 0.0, 0.0, 0.3902], ["Ga", 0.1667, 0.3333, 0.3902], ["Ga", 0.3333, 0.6667, 0.3902], ["Ga", 0.3333, 0.1667, 0.3902], ["Ga", 0.5, 0.5, 0.3902], ["Ga", 0.6667, 0.8333, 0.3902], ["Ga", 0.5, 0.0, 0.3902], ["Ga", 0.6667, 0.3333, 0.3902], ["Ga", 0.8333, 0.6667, 0.3902], ["Ga", 0.8333, 0.1667, 0.3902], ["N", 0.1667, 0.6667, 0.376], ["N", 0.3333, 1.0, 0.376], ["N", 0.1667, 0.1667, 0.376], ["N", 0.3333, 0.5, 0.376], ["N", 0.5, 0.8333, 0.376], ["N", 0.5, 0.3333, 0.376], ["N", 0.6667, 0.6667, 0.376], ["N", 0.8333, 1.0, 0.376], ["N", 0.6667, 0.1667, 0.376], ["N", 0.8333, 0.5, 0.376], ["N", 0.0, 0.8333, 0.376], ["N", 1.0, 0.3333, 0.376], ["H", 0.3333, 1.0, 0.3535], ["H", 0.1667, 0.1667, 0.3535], ["H", 0.3333, 0.5, 0.3535], ["H", 0.5, 0.8333, 0.3535], ["H", 0.6667, 0.6667, 0.3535], ["H", 0.6667, 0.1667, 0.3535], ["H", 0.8333, 0.5, 0.3535], ["H", 0.0, 0.8333, 0.3535], ["H", 1.0, 0.3333, 0.3535], ["Ga", 0.0018, 0.5025, 0.9981], ["Ga", 0.169, 0.8338, 0.9998], ["Ga", 0.005, 0.0012, 0.9992], ["Ga", 0.1673, 0.3363, 0.0001], ["Ga", 0.3345, 0.6703, 0.0009], ["Ga", 0.3327, 0.1669, 0.9979], ["Ga", 0.5009, 0.5097, 0.999], ["Ga", 0.6678, 0.8378, 0.0015], ["Ga", 0.5054, 0.006, 0.9999], ["Ga", 0.6733, 0.3347, 0.0001], ["Ga", 0.8288, 0.6717, 0.0006], ["Ga", 0.8333, 0.1677, 0.0015], ["N", 0.167, 0.6689, 0.0143], ["N", 0.3357, 0.0032, 0.0132], ["N", 0.1699, 0.169, 0.0137], ["N", 0.3338, 0.5023, 0.0143], ["N", 0.5018, 0.8388, 0.0146], ["N", 0.5017, 0.337, 0.0111], ["N", 0.6642, 0.6697, 0.0154], ["N", 0.8394, 0.0024, 0.014], ["N", 0.6687, 0.1693, 0.0154], ["N", 0.8339, 0.5051, 0.0136], ["N", 0.0022, 0.8346, 0.0136], ["N", 0.0001, 0.3358, 0.0141], ["Ga", 0.1662, 0.6667, 0.0571], ["Ga", 0.3337, 0.0005, 0.0567], ["Ga", 0.1673, 0.167, 0.0568], ["Ga", 0.3335, 0.5002, 0.0572], ["Ga", 0.5, 0.8341, 0.0574], ["Ga", 0.5, 0.3339, 0.0561], ["Ga", 0.6661, 0.6666, 0.0578], ["Ga", 0.8347, 0.0004, 0.0572], ["Ga", 0.6667, 0.1668, 0.0579], ["Ga", 0.8339, 0.5008, 0.0568], ["Ga", 0.0005, 0.8336, 0.057], ["Ga", 0.0003, 0.3343, 0.057], ["N", 0.0, 0.5, 0.0715], ["N", 0.1667, 0.8333, 0.0715], ["N", 0.0, 0.0, 0.0715], ["N", 0.1667, 0.3333, 0.0715], ["N", 0.3333, 0.6667, 0.0715], ["N", 0.3333, 0.1667, 0.0715], ["N", 0.5, 0.5, 0.0715], ["N", 0.6667, 0.8333, 0.0715], ["N", 0.5, 0.0, 0.0715], ["N", 0.6667, 0.3333, 0.0715], ["N", 0.8333, 0.6667, 0.0715], ["N", 0.8333, 0.1667, 0.0715], ["Ga", 0.0, 0.5, 0.1147], ["Ga", 0.1667, 0.8333, 0.1147], ["Ga", 0.0, 0.0, 0.1147], ["Ga", 0.1667, 0.3333, 0.1147], ["Ga", 0.3333, 0.6667, 0.1147], ["Ga", 0.3333, 0.1667, 0.1147], ["Ga", 0.5, 0.5, 0.1147], ["Ga", 0.6667, 0.8333, 0.1147], ["Ga", 0.5, 0.0, 0.1147], ["Ga", 0.6667, 0.3333, 0.1147], ["Ga", 0.8333, 0.6667, 0.1147], ["Ga", 0.8333, 0.1667, 0.1147], ["N", 0.1667, 0.6667, 0.1288], ["N", 0.3333, 1.0, 0.1288], ["N", 0.1667, 0.1667, 0.1288], ["N", 0.3333, 0.5, 0.1288], ["N", 0.5, 0.8333, 0.1288], ["N", 0.5, 0.3333, 0.1288], ["N", 0.6667, 0.6667, 0.1288], ["N", 0.8333, 1.0, 0.1288], ["N", 0.6667, 0.1667, 0.1288], ["N", 0.8333, 0.5, 0.1288], ["N", 0.0, 0.8333, 0.1288], ["N", 1.0, 0.3333, 0.1288], ["Ga", 0.1667, 0.6667, 0.172], ["Ga", 0.3333, 1.0, 0.172], ["Ga", 0.1667, 0.1667, 0.172], ["Ga", 0.3333, 0.5, 0.172], ["Ga", 0.5, 0.8333, 0.172], ["Ga", 0.5, 0.3333, 0.172], ["Ga", 0.6667, 0.6667, 0.172], ["Ga", 0.8333, 1.0, 0.172], ["Ga", 0.6667, 0.1667, 0.172], ["Ga", 0.8333, 0.5, 0.172], ["Ga", 0.0, 0.8333, 0.172], ["Ga", 1.0, 0.3333, 0.172], ["N", 0.0, 0.5, 0.1862], ["N", 0.1667, 0.8333, 0.1862], ["N", 0.0, 0.0, 0.1862], ["N", 0.1667, 0.3333, 0.1862], ["N", 0.3333, 0.6667, 0.1862], ["N", 0.3333, 0.1667, 0.1862], ["N", 0.5, 0.5, 0.1862], ["N", 0.6667, 0.8333, 0.1862], ["N", 0.5, 0.0, 0.1862], ["N", 0.6667, 0.3333, 0.1862], ["N", 0.8333, 0.6667, 0.1862], ["N", 0.8333, 0.1667, 0.1862], ["Ga", 0.0, 0.5, 0.2294], ["Ga", 0.1667, 0.8333, 0.2294], ["Ga", 0.0, 0.0, 0.2294], ["Ga", 0.1667, 0.3333, 0.2294], ["Ga", 0.3333, 0.6667, 0.2294], ["Ga", 0.3333, 0.1667, 0.2294], ["Ga", 0.5, 0.5, 0.2294], ["Ga", 0.6667, 0.8333, 0.2294], ["Ga", 0.5, 0.0, 0.2294], ["Ga", 0.6667, 0.3333, 0.2294], ["Ga", 0.8333, 0.6667, 0.2294], ["Ga", 0.8333, 0.1667, 0.2294], ["N", 0.1667, 0.6667, 0.2435], ["N", 0.3333, 1.0, 0.2435], ["N", 0.1667, 0.1667, 0.2435], ["N", 0.3333, 0.5, 0.2435], ["N", 0.5, 0.8333, 0.2435], ["N", 0.5, 0.3333, 0.2435], ["N", 0.6667, 0.6667, 0.2435], ["N", 0.8333, 1.0, 0.2435], ["N", 0.6667, 0.1667, 0.2435], ["N", 0.8333, 0.5, 0.2435], ["N", 0.0, 0.8333, 0.2435], ["N", 1.0, 0.3333, 0.2435], ["H", 0.3333, 1.0, 0.2661], ["H", 0.1667, 0.1667, 0.2661], ["H", 0.3333, 0.5, 0.2661], ["H", 0.5, 0.8333, 0.2661], ["H", 0.6667, 0.6667, 0.2661], ["H", 0.6667, 0.1667, 0.2661], ["H", 0.8333, 0.5, 0.2661], ["H", 0.0, 0.8333, 0.2661], ["H", 1.0, 0.3333, 0.2661], ["Y", 0.235, 0.1042, 0.8134], ["Y", 0.6114, 0.8678, 0.8736], ["O", 0.5514, 0.6609, 0.7796], ["O", 0.271, 0.4246, 0.8505], ["O", 0.6781, 0.3144, 0.959], ["O", 0.95, 0.3356, 0.8396], ["O", 0.939, 0.1295, 0.7166], ["O", 0.6357, 0.0323, 0.7167], ["O", 0.0365, 0.8337, 0.9083], ["O", 0.3686, 0.2151, 0.8551], ["O", 0.0972, 0.1533, 0.8442], ["Y", 0.4999, 0.1094, 0.8692], ["O", 0.8502, 0.2356, 0.9086], ["Y", 0.4387, 0.507, 0.8159], ["O", 0.9077, 0.192, 0.7913], ["O", 0.8411, 0.7999, 0.786], ["Y", 0.5227, 0.358, 0.9351], ["O", 0.2992, 0.3176, 0.793], ["O", 0.7689, 0.5919, 0.7219], ["O", 0.4989, 0.7323, 0.8328], ["O", 0.5047, 0.5294, 0.9575], ["O", 0.921, 0.544, 0.8897], ["Y", 0.1496, 0.7737, 0.8736], ["O", 0.1742, 0.8156, 0.6614], ["O", 0.4746, 0.5068, 0.7262], ["O", 0.7863, 0.8653, 0.9043], ["O", 0.1627, 0.3293, 0.6608], ["Ta", 0.6945, 0.7926, 0.8092], ["O", 0.2768, 0.168, 0.7206], ["O", 0.7844, 0.8999, 0.8438], ["Ta", 0.6351, 0.6248, 0.7448], ["O", 0.6894, 0.9336, 0.7873], ["O", 0.0177, 0.5149, 0.6595], ["O", 0.9083, 0.7108, 0.8522], ["O", 0.8157, 0.1523, 0.9609], ["O", 0.9833, 0.9845, 0.6591], ["O", 0.7021, 0.8075, 0.7259], ["O", 0.2127, 0.6443, 0.9025], ["Y", 0.9974, 0.1737, 0.9338], ["Y", 0.4185, 0.3085, 0.7533], ["Ta", 0.1777, 0.9934, 0.9324], ["O", 0.0422, 0.624, 0.7125], ["O", 0.1301, 0.1007, 0.9023], ["Y", 0.5115, 0.8211, 0.6902], ["O", 0.83, 0.655, 0.659], ["Ta", 0.2456, 0.2729, 0.8749], ["O", 0.1212, 0.8229, 0.7684], ["O", 0.4946, 0.9833, 0.6631], ["O", 0.5102, 0.7048, 0.9108], ["O", 0.0943, 0.0574, 0.7731], ["Y", 0.8842, 0.0097, 0.7608], ["Y", 0.5078, 0.0424, 0.7592], ["O", 0.1636, 0.3352, 0.9597], ["Y", 0.843, 0.8149, 0.6883], ["Y", 0.9844, 0.7191, 0.8073], ["O", 0.037, 0.0125, 0.9579], ["Ta", 0.3321, 0.7406, 0.8201], ["O", 0.9643, 0.5427, 0.7786], ["O", 0.6575, 0.0609, 0.8438], ["O", 0.6242, 0.4745, 0.7716], ["O", 0.6933, 0.315, 0.8415], ["Y", 0.4544, 0.1332, 0.6898], ["O", 0.315, 0.1573, 0.6602], ["O", 0.2623, 0.5618, 0.7987], ["Ta", 0.6743, 0.7208, 0.9318], ["O", 0.025, 0.9302, 0.719], ["Y", 0.0161, 0.4242, 0.8832], ["O", 0.6903, 0.5643, 0.9118], ["Y", 0.1078, 0.3278, 0.811], ["O", 0.381, 0.8704, 0.8545], ["O", 0.1343, 0.9172, 0.8385], ["O", 0.3045, 0.6988, 0.7137], ["O", 0.1785, 0.8495, 0.9578], ["O", 0.8457, 0.3369, 0.716], ["Ta", 0.1722, 0.6672, 0.6811], ["O", 0.3544, 0.0999, 0.7749], ["O", 0.8248, 0.1663, 0.6603], ["O", 0.5255, 0.0238, 0.959], ["O", 0.3261, 0.9566, 0.7255], ["O", 0.6039, 0.2544, 0.9054], ["Y", 0.3811, 0.8394, 0.9304], ["O", 0.8073, 0.6895, 0.9603], ["Y", 0.8272, 0.4929, 0.6856], ["Y", 0.9313, 0.6262, 0.9333], ["O", 0.3658, 0.8405, 0.7856], ["O", 0.6487, 0.3151, 0.6631], ["O", 0.6484, 0.606, 0.8319], ["O", 0.6684, 0.8346, 0.9613], ["O", 0.678, 0.2159, 0.7851], ["Y", 0.7322, 0.5155, 0.8659], ["O", 0.1416, 0.6673, 0.8318], ["O", 0.3308, 0.6708, 0.6591], ["O", 0.1341, 0.3345, 0.9012], ["O", 0.9965, 0.5133, 0.9588], ["O", 0.3295, 0.156, 0.9554], ["Y", 0.1699, 0.6648, 0.7543], ["O", 0.3879, 0.378, 0.9033], ["O", 0.5808, 0.0055, 0.905], ["O", 0.5627, 0.2433, 0.732], ["Ta", 0.6841, 0.1683, 0.9327], ["Y", 0.7678, 0.4067, 0.7566], ["Y", 0.3048, 0.5119, 0.9294], ["O", 0.6656, 0.815, 0.6617], ["Ta", 0.18, 0.9852, 0.744], ["O", 0.3106, 0.9812, 0.9051], ["Y", 0.9668, 0.9247, 0.8681], ["Ta", 0.7713, 0.2153, 0.821], ["O", 0.337, 0.6767, 0.961], ["Y", 0.1377, 0.1583, 0.6849], ["Ta", 0.808, 0.1675, 0.7004]]}, "definitions": "The barrier for holes is the channel's valence edge less the insulator's, and that for electrons is the insulator's conduction edge less the channel's. By our own rule, the glass's valence edge passes over one filled level for every 20 anions, which in oxides usually puts it 0.2 to 0.7 eV under the highest, and with nitrogen can put it further. Its conduction edge passes over up to as many empty levels that are spread over fewer than ten atoms.", "run_times": ["r²SCAN and HSE06 on the channel's crystal (4 atoms): 11 s on 16 vCPUs (Intel Xeon).", "melt, quench and vibrations of the glass with PET-MAD, 6 runs (101 atoms): 1,270 to 1,423 s each on 4 vCPUs (AMD EPYC).", "r²SCAN relaxation of the glass in the DFT code, 6 runs (101 atoms): 115 to 1,038 s each on 16 vCPUs (AMD EPYC, Intel Xeon).", "levels of the glass in the DFT code, once with HSE06 and twice with dielectric-dependent PBE0, 6 runs (101 atoms): 307 to 433 s each on 16 vCPUs (Intel Xeon).", "melt and quench of the insulator on the channel with PET-MAD, 10 runs (278 atoms): 794 to 2,081 s each on 16 vCPUs (AMD EPYC, Intel Xeon).", "r²SCAN relaxation of the stack in the DFT code, 10 runs (368 atoms): 452 to 675 s each on 16 vCPUs (AMD EPYC, Intel Xeon)."]}